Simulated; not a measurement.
{"material": "amorphous Co₆₂B₃₃W₅", "nominal_atomic_percent": {"B": 33.0, "Co": 62.0, "W": 5.0}, "how_its_cells_were_made": "The learned potential PET-OMat-S 1.0 cooled 4 melts of about 100 atoms (starting temperature 2500 to 2700 K) at 69 to 75 K/ps, with its pressure corrected to DFT's, to 45% of their starting temperature, and then to 300 K in a few ps. VASP, in r²SCAN at one k-point, with collinear spin from a ferromagnetic start, then relaxed each glass's atoms and volume at 0 K. So fast a quench leaves more disorder than a real glass has, and the composition may really crystallise or unmix.", "cell": "Number 1 of 4. One cell's values scatter about the glass's.", "atoms_in_the_cell": {"B": 33, "Co": 61, "W": 5}, "structure": {"method": "A learned potential's quench, relaxed in r²SCAN by VASP.", "cubic_cell_side_angstrom": 9.698, "positions_angstrom": {"B": [[3.23, 4.09, 9.3], [1.39, 0.7, 5.84], [8.69, 7.45, 1.28], [4.71, 7.61, 3.55], [1.43, 3.86, 2.76], [4.98, 7.84, 0.67], [6.39, 4.73, 0.67], [4.41, 3.54, 5.3], [9.19, 4.19, 5.78], [7.61, 6.32, 2.14], [7.48, 9.19, 4.54], [5.52, 5.32, 7.08], [0.58, 0.4, 2.11], [0.87, 6.77, 4.78], [9.08, 5.76, 4.93], [4.12, 1.57, 7.73], [4.51, 8.0, 5.51], [6.9, 3.01, 0.32], [4.39, 1.54, 1.4], [3.3, 9.11, 3.37], [9.04, 1.4, 2.87], [3.04, 8.36, 6.84], [6.08, 3.31, 4.59], [8.37, 5.53, 8.23], [6.85, 0.2, 9.43], [6.61, 9.5, 2.92], [8.36, 1.77, 7.37], [2.04, 6.63, 0.58], [3.85, 6.02, 3.08], [5.98, 3.86, 6.29], [2.25, 6.78, 6.77], [6.68, 6.42, 7.84], [0.49, 2.67, 9.26]], "Co": [[4.62, 0.43, 9.43], [7.57, 5.35, 6.29], [8.41, 1.66, 9.38], [1.13, 4.69, 4.71], [7.37, 6.38, 0.09], [3.03, 4.99, 6.06], [0.89, 8.19, 1.28], [0.92, 0.5, 9.55], [2.66, 2.14, 9.27], [4.83, 9.4, 7.07], [9.57, 0.2, 7.38], [7.28, 0.18, 6.51], [3.12, 9.63, 5.23], [0.13, 6.26, 9.55], [0.51, 2.37, 1.55], [8.42, 7.55, 7.67], [2.53, 5.81, 8.52], [2.57, 0.42, 1.67], [2.41, 0.39, 7.63], [6.65, 4.29, 8.39], [2.93, 7.07, 4.66], [8.97, 3.65, 7.74], [1.28, 8.76, 3.6], [6.45, 7.65, 6.17], [4.89, 3.12, 0.14], [5.62, 6.27, 1.96], [0.38, 2.36, 6.07], [3.54, 5.19, 1.24], [6.83, 7.48, 3.69], [8.7, 7.77, 5.33], [7.18, 1.51, 3.88], [4.96, 5.89, 9.21], [3.41, 8.07, 9.12], [9.21, 3.07, 3.96], [8.6, 9.16, 2.7], [7.64, 2.82, 5.87], [1.13, 8.01, 8.42], [2.99, 2.91, 1.79], [6.31, 1.82, 8.21], [4.82, 9.32, 2.15], [1.7, 5.99, 2.67], [9.24, 6.88, 3.19], [6.39, 1.29, 1.37], [7.88, 2.99, 2.09], [7.46, 4.99, 3.73], [3.26, 4.22, 3.76], [4.32, 3.59, 7.57], [4.29, 6.85, 7.08], [6.07, 8.21, 8.65], [6.83, 8.41, 1.26], [5.5, 9.37, 4.59], [8.65, 8.88, 9.49], [9.39, 4.79, 2.27], [5.36, 1.8, 6.02], [9.25, 0.47, 4.86], [2.91, 2.32, 5.95], [1.18, 8.36, 6.06], [3.29, 7.6, 1.9], [0.38, 5.9, 6.88], [8.61, 4.17, 0.22], [1.41, 4.35, 0.53]], "W": [[5.26, 5.65, 4.78], [1.66, 3.67, 7.62], [4.38, 1.68, 3.7], [1.67, 1.73, 3.78], [5.48, 3.68, 2.45]]}}, "density": {"method": "The volume that VASP's r²SCAN gave after the learned potential's quench.", "known_error": "Against 31 measured amorphous metals it was 3% high on average, and its root-mean-square error in a change was 9%.", "g_per_cm3": 8.87}}